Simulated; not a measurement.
{"formula": "Na2FeH2F8", "space_group": "C2/m", "property": "magnetocrystalline anisotropy and orbital moments", "method": {"name": "r²SCAN with spin–orbit coupling, in the projected form, by second variation", "program": "dft", "known_error": "Our tests hardly cover such a crystal, and so don't give its error. r²SCAN has no unique form for spins that can tilt. On 60 random magnets with small cells, in the DFT code but with older PAW data and coarser k-meshes, the spin–orbit part in its multicollinear form, which we trust less, differed from the projected form's by a median of 21%, and had the other sign for 6. In the projected form, second variation came within 10% of self-consistent runs for 56 of the 58 of those that had both."}, "notes": ["These values belong to the calculated collinear order, which may well not be the real one, and another order would have others.", "The anisotropy field is 2K/M, the magnetic hardness is √(K/μ₀M²), and the bound on the energy product is for a coercivity as large as that field.", "None of the insulators with first-row d³ or high-spin d⁵ ions that we set against measurement had a measured anisotropy over 0.3 meV per magnetic atom. Where the calculated one was larger, PBE and r²SCAN have differed by as much as a factor of two or three.", "The anisotropy is for 0 K, and includes the dipolar energy. We haven't tested the orbital moments against measurements.", "An element's sites are numbered as they come in the structure.", "The remaining notes are on the crystal's structure and ground state.", "In our tests on five chlorides and bromides, the gap in r²SCAN with a U was up to 1.5 eV too narrow. We have tested no fluoride, whose gap may be several eV too narrow.", "r²SCAN+U can choose the wrong magnetic order, or give one to a crystal that really has none."], "caution": "Some of these results are doubtful; see the notes after them.", "structure": {"cell": {"a": 7.413, "b": 7.777, "c": 5.422, "beta": 115.45}, "sites": [["Na", "4g", 0, 0.2604, 0], ["Fe", "2c", 0, 0, 0.5], ["H", "4i", 0.3414, 0, 0.2691], ["F", "4i", 0.1467, 0, 0.2708], ["F", "4i", 0.457, 0, 0.2273], ["F", "8j", 0.158, 0.1624, 0.7199]], "relaxed_in": "r²SCAN+U (U = 2.5 eV on Fe)", "starting_structure": "a calculated one, made by putting other elements into a structure from the Materials Project or the Crystallography Open Database and relaxing it with the learned potential PET-OMat"}, "values": {"anisotropy_constant_MJ_per_m3": 1.15, "anisotropy_energy_meV_per_magnetic_atom": 1.0, "easy_axis": "[−0.78 0 1]", "direction_is_clear_of_the_known_error": null, "anisotropy_field_T": 8.7, "magnetic_hardness_parameter": 3.63, "bound_on_the_energy_product_kJ_per_m3": 22, "spin_magnetisation_T": 0.33, "orbital_moments_μB": {"spins along [−0.78 0 1]": {"Fe": -0.007, "F3": 0.003}, "spins along b": {"Fe": 0.011, "F3": 0.001}}}, "ground_state": {"method": "r²SCAN+U", "program": "dft", "energy_above_hull_meV_per_atom": 0, "magnetic_order": "ferromagnetic", "kind_of_order_is_decided_in_this_method": false}, "notes_on_the_results": {"notes": ["These values may be far off, even in sign, since it is an insulator whose Fe has 4 of one spin's d orbitals, and none of the other's, over 80% full.", "Spin–orbit coupling is added to the collinear state by second variation. In r²SCAN the spin moments within atomic spheres are Fe 3.15, F1 0.11, F3 0.06 μB. This calculation leaves out the U, so its moments and gap differ from the ground state's. Without spin–orbit coupling, and on a rough k-mesh, the gap is about 1.0 eV.", "The easiest direction comes out as [−0.78 0 1]. Spins along b cost 1.01 meV per magnetic atom more, and along [0.71 0 1], the hardest, 1.01. The barrier between the first two is K = 1.15 MJ/m³.", "In meV per magnetic atom, the energy along b less that along [−0.78 0 1] is made of +1.00 from spin–orbit coupling in second variation and +0.01 from the dipolar fields between the atoms (without a sample's shape). Half the change in each element's spin–orbit energy is Na +0.00, Fe +1.14, H +0.00, F −0.13. That splits what two elements cause together equally between them, and would add up to the first part if second order were exact.", "Orbital moments are means over a site's atoms, projected on orthogonalised (Löwdin) atomic orbitals, in second variation, and positive where parallel to the atom's spin.", "The dipolar part is summed over the spin density of the run without spin–orbit coupling. It leaves out each atom's field on itself, taking an atom to be all the points that lie nearest to it. With touching spheres as the atoms, it would be +0.02 meV per magnetic atom, in place of +0.01.", "In its projected form, r²SCAN sees the spin density only along the direction that is being tested, so a tilt of the spins away from that direction has no exchange field.", "The finest k-mesh has 600 points, with a smearing of 0.05 eV. The directions are compared by their free energies at that smearing. The PAW data and the cutoff, of 627 eV, are the defaults of the DFT code.", "The remaining notes are on the crystal's structure and ground state.", "The magnetic order is undecided, since the lowest states are too close to rank with confidence.", "The gap depends on the order: in r²SCAN+U and on the same k-points, another state, with opposed spins and no net moment, has a gap that is 0.09 eV wider."]}, "run_times": {"this_property": ["r²SCAN single point (13 atoms, 75 k-points, spin-polarised): 37 s on 4 vCPUs (Intel Xeon).", "NumPy and SciPy, dipolar sum over the spin density: 24 s on 4 vCPUs (Intel Xeon).", "r²SCAN single point with force-theorem magnetic anisotropy, continued from the converged state (13 atoms, 75 k-points, 600-point k-mesh for the non-self-consistent bands, spin-polarised): 4.2 min on 4 vCPUs (Intel Xeon).", "Together these used 21 vCPU-minutes."]}}